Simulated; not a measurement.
{"formula": "YAu6Zn6", "space_group": "Immm", "property": "optical response and colour of a metal", "method": {"name": "r²SCAN", "program": "dft", "known_error": "In our tests on 21 metals, its reflectance near 633 nm missed the measured one by 4 percentage points in the median, but by 19 to 28 in copper, TiN and AuAl₂, and in an earlier test by 38 in VN."}, "notes": ["The spectrum is that of independent particles, without local fields or spin–orbit coupling. The free electrons' damping isn't calculated, but taken as 0.1 eV. The transitions between bands are smeared by 0.1 eV, and their lifetimes, which would smooth peaks and dips, are left out.", "A reflectance is a flat surface's at normal incidence, and the colour is that of its mirror reflection in daylight. They and ε are means over polarisations. The film is free-standing and has that mean ε, and the sunlight is AM1.5G. The sphere is far smaller than the wavelength, and a value for a range is a mean over photon energy.", "r²SCAN puts the filled d bands of Au too high, so any transitions from them begin too low, in a true metal by some tenths of an eV.", "The lowest plasmon is taken as the first energy at which ε₁ rises through zero with an ε₂ under 2, or under 5 if that zero is sharp. The strongest peak of energy loss can lie far higher. Over 8 eV ε₁ often grazes zero, so the plasmon can be many eV wide, and another zero could have counted. Its energy hasn't been tested against measurement."], "values": {"unscreened_plasma_energy_of_free_electrons_eV": 5.12, "least_unscreened_plasma_energy_over_polarisations_eV": 4.66, "polarisation_of_plasmon_and_onset": "along b", "lowest_plasmon_eV": 11.18, "interband_onset_eV": null, "reflectance_percent": {"450 nm": 67, "550 nm": 71, "633 nm": 71, "650 nm": 71}, "permittivity_at_633_nm": {"ε1": -14, "ε2": 18}, "interband_ε2": {"0.5 eV": 151, "0.75 eV": 97, "1 eV": 54, "1.25 eV": 36, "1.5 eV": 23, "2 eV": 18, "3 eV": 7.9, "5 eV": 5.4}, "plasmonic_quality_−ε1/ε2_at_633_nm": 0.79, "colour_CIELAB": {"L*": 87, "a*": -2, "b*": 3, "C*": 3}, "sunlight_absorbed_by_an_opaque_piece_percent": 25, "daylight_through_a_10_nm_film_percent": 23, "width_of_hyperbolic_range_eV": 0.0, "absorption_of_a_small_sphere_in_water_um2_per_um3": {"400 to 700 nm": 17, "700 to 1350 nm": 2.9}, "mean_interband_ε2_from_800_to_2500_nm": 66}, "structure": {"cell": {"a": 5.191, "b": 8.957, "c": 9.314}, "sites": [["Y", "2a", 0, 0, 0], ["Au", "4g", 0, 0.3345, 0], ["Au", "4i", 0, 0, 0.3399], ["Au", "4j", 0.5, 0, 0.1755], ["Zn", "4h", 0, 0.2584, 0.5], ["Zn", "8k", 0.25, 0.25, 0.25]], "relaxed_in": "r²SCAN", "starting_structure": "a calculated one from the Open Quantum Materials Database"}, "ground_state": {"method": "r²SCAN", "program": "dft", "energy_above_hull_meV_per_atom": 9, "magnetic_order": "none"}, "notes_on_the_results": {"notes": ["The free electrons' plasma energy is 5.12 eV (5.0 along a, 5.6 along b and 4.7 along c). The plasmon is given for light polarised along b, where the crystal conducts best. That polarisation's ε₁ first rises through zero at 8.26 eV, but with an ε₂ of 2.9 that is too damped to count as a plasmon. With such a loss a zero counts only if its width is under a fifth of its energy, and this one's width is 4.09 eV. The lowest zero that is sharp, or has little loss, is the plasmon at 11.18 eV.", "For light polarised along b, the ε₂ of the transitions between bands is already over 1 at 0.3 eV, the lowest energy that is looked at, so no onset is given. A clear window, in which it stays under 1 just above the plasmon, is looked for only where the plasmon lies under 5 eV.", "At 633 nm, by axis, ε is −16 + 21i along a, −17 + 15i along b and −9.7 + 19i along c. Depending on the polarisation, it reflects 71% along a, 76% along b and 65% along c, a contrast of 11 points.", "The absorption of a small sphere of it in water has no strong, clear peak between 0.5 and 5 eV, but rises to 98 μm² per μm³ by 5 eV. The sphere's plasmon needs ε₁ near −3.5 and a small ε₂.", "From 7.43 eV to 8 eV, the highest that is looked at, ε₁ is negative for one polarisation and positive for another. But to count as hyperbolic it has to be larger in size than ε₂ in both, and no such range is 0.05 eV wide. Within that stretch it comes nearest at 7.60 eV, where ε is 0.08 + 2.9i along a, −0.25 + 3.2i along b and −0.02 + 3.2i along c.", "The remaining notes are on the crystal's structure and ground state.", "The crystal lies 9 meV per atom above another structure of this formula, one from Alexandria in space group P6/mmm."]}, "run_times": {"this_property": ["r²SCAN single point with independent-particle optics (13 atoms, 320 k-points, 80-point k-mesh for the optics, 171 bands, k·p interpolation between the k-points): 3.1 min on 4 vCPUs (Intel Xeon)."]}}